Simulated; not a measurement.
{"formula": "Ca2ScGaTe5", "space_group": "Cmc2_1", "property": "electric field gradients and quadrupole couplings", "method": {"name": "r²SCAN+rVV10", "program": "dft", "known_error": "In our tests on 74 crystals, 83 quadrupole couplings of various elements lay typically 10% from the measured ones, and within 25% four times in five, though small ones can be far off."}, "notes": ["The gradients are for atoms at rest. Vzz is the tensor's principal value of largest size. A coupling is the size of eQVzz/h, for the isotope's tabulated quadrupole moment Q (Stone, IAEA, INDC(NDS)-0833, 2021). A site's number counts its element's sites in the structure's order.", "Spin–orbit coupling is left out, which can move the gradients at and beside Te. In our tests it moved some heavy elements' by next to nothing, and Bi's in Bi₂Se₃ by over half.", "The remaining notes are on the crystal's structure and ground state.", "Without spin–orbit coupling, a narrow gap in r²SCAN+rVV10 of a compound of Sb, Te, Hg or Tl can be too wide as well as too narrow.", "With spin–orbit coupling a gap in r²SCAN+rVV10 is usually too narrow, so it needn't be nearer the real one than the gap without."], "caution": "Some of these results are doubtful; see the notes after them.", "values": {"sites": {"Ca1": {"Vzz_1e21_V_per_m2": 0.97, "asymmetry": 0.76, "isotope": "43Ca", "quadrupole_coupling_size_MHz": 0.961, "highest_NQR_line_MHz": 0.193}, "Ca2": {"Vzz_1e21_V_per_m2": -1.18, "asymmetry": 0.84, "isotope": "43Ca", "quadrupole_coupling_size_MHz": 1.16, "highest_NQR_line_MHz": 0.23}, "Sc": {"Vzz_1e21_V_per_m2": -0.56, "asymmetry": 0.67, "isotope": "45Sc", "quadrupole_coupling_size_MHz": 2.96, "highest_NQR_line_MHz": 0.603}, "Ga": {"Vzz_1e21_V_per_m2": -3.91, "asymmetry": 0.78, "Vzz_axis": "towards a neighbouring Te", "isotope": "69Ga", "quadrupole_coupling_size_MHz": 16.2, "highest_NQR_line_MHz": 8.87}, "Te1": {"Vzz_1e21_V_per_m2": -29.2, "asymmetry": 0.85}, "Te2": {"Vzz_1e21_V_per_m2": -5.91, "asymmetry": 0.14}, "Te3": {"Vzz_1e21_V_per_m2": 20.2, "asymmetry": 0.04}, "Te4": {"Vzz_1e21_V_per_m2": 5.82, "asymmetry": 1.0}, "Te5": {"Vzz_1e21_V_per_m2": 35.5, "asymmetry": 0.17}}}, "structure": {"cell": {"a": 4.19, "b": 19.127, "c": 13.39}, "sites": [["Ca", "4a", 0, 0.119, 0], ["Ca", "4a", 0, 0.1279, 0.3561], ["Sc", "4a", 0, 0.2056, 0.6529], ["Ga", "4a", 0, 0.4397, 0.2441], ["Te", "4a", 0, 0.0466, 0.6273], ["Te", "4a", 0, 0.2903, 0.004], ["Te", "4a", 0, 0.3091, 0.3107], ["Te", "4a", 0, 0.3553, 0.6746], ["Te", "4a", 0, 0.4971, 0.9115]], "relaxed_in": "r²SCAN+rVV10", "starting_structure": "a calculated one from the Alexandria database"}, "ground_state": {"method": "r²SCAN+rVV10", "program": "dft", "energy_above_hull_meV_per_atom": 53, "magnetic_order": "none"}, "notes_on_the_results": {"notes": ["By Löwdin's projections, Ga's p orbital along the axis of Vzz holds 0.69 electrons, and the two across it 0.65 each on average. These counts move charge from anions to cations, so they compare only between sites with like neighbours, and to about 0.03 electron. In our tests an imbalance of under 0.2 electron followed the gradient poorly.", "Where the asymmetry is near 1, Vzz's sign and axis say little."]}, "run_times": {"this_property": ["r²SCAN+rVV10 single point with electric field gradients (18 atoms, 80 k-points): 26 s on 16 vCPUs (AMD EPYC).", "r²SCAN+rVV10 single point (18 atoms, 80 k-points): 25 s on 16 vCPUs (AMD EPYC).", "Together these used 14 vCPU-minutes."]}}